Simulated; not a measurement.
{"formula": "La2PdN2", "space_group": "I4/mmm", "property": "orbital make-up of the electronic states", "method": {"name": "r²SCAN, with Löwdin's projections of the states", "program": "our DFT code", "known_error": "In our tests on 61 crystals, our DFT code and VASP agreed within 0.05 eV on a centre and 1 point on a share nine times in ten, but another choice of orbitals often changes a share by 10 to 60% of itself, and typically moves a centre by 0.1 eV, or by 0.3 for an early metal's d and 0.7 for a metal's p."}, "notes": ["Our DFT code projects the states on free atoms' orbitals, made orthogonal by Löwdin's method, and our own script averages over energy, so counts and shares are approximate.", "A shell's centre is the mean energy of the middle 80% of its filled states, over all its element's atoms, and its marks are the means around their 10% and 90% points. Its count includes its share of the bonds, so a formally empty shell has one too.", "What a shell has below the lowest energy that is counted, as in the 2s bands of N, O and F, is left out, so its count can be short.", "Energies are from the valence-band top, and states are counted down to −12 eV. A shell may have gaps between its marks, so its centre is a mean and needn't be a level. Weight in a distant band can pull a mark far out, and the centre too.", "The shares of the highest filled and the lowest empty state are means over any states that are degenerate with them. Those within 0.3 eV can differ, since a flatter band nearby can outweigh that state.", "The rest of the states lies in shells that aren't named, such as most elements' outer s, or in no orbital, as between the atoms. Most metals' empty p shells aren't projected on, so their neighbours' counts and shares take in part of that weight.", "The d shell of La is wide enough to take in part of the neighbours' states, so its weight in the filled states can be too high.", "The f shell of La is empty in the free atom, so its count is mixed in from other states, and its weight in the filled states depends much on the projection.", "r²SCAN puts the empty f levels of La too low, so their share of the lowest empty states can be too high."], "caution": "The crystal's structure or ground state is in some doubt; see the notes after the results.", "structure": {"cell": {"a": 3.729, "c": 12.872}, "sites": [["La", "4e", 0, 0, 0.3495], ["Pd", "2a", 0, 0, 0], ["N", "4e", 0, 0, 0.1652]], "relaxed_in": "r²SCAN", "starting_structure": "a calculated one from the Alexandria database"}, "values": {"filled_shells": {"La 5d": {"electrons_per_atom": 1.5, "centre_eV": -2.19, "lower_mark_eV": -3.9, "upper_mark_eV": -0.9}, "La 4f": {"electrons_per_atom": 0.2, "centre_eV": -1.57, "lower_mark_eV": -3.6, "upper_mark_eV": -0.4}, "Pd 4d": {"electrons_per_atom": 9.0, "centre_eV": -2.57, "lower_mark_eV": -3.8, "upper_mark_eV": -0.9}, "N 2p": {"electrons_per_atom": 3.9, "centre_eV": -2.1, "lower_mark_eV": -3.9, "upper_mark_eV": -0.7}}, "shares_within_0.3_eV_of_the_valence_band_top_percent": {"N 2p": 59, "Pd 4d": 23, "La 4f": 9, "La 5d": 6, "the rest": 3}, "shares_within_0.3_eV_of_the_conduction_band_bottom_percent": {"La 5d": 60, "N 2p": 20, "Pd 4d": 4, "La 4f": 3, "the rest": 13}, "shares_of_the_highest_filled_state_percent": {"N 2p": 70, "Pd 4d": 16, "La 4f": 11, "the rest": 3}, "shares_of_the_lowest_empty_state_percent": {"La 5d": 48, "N 2p": 35, "La 4f": 1, "the rest": 16}}, "ground_state": {"method": "r²SCAN", "program": "our DFT code", "energy_above_hull_meV_per_atom": 0, "magnetic_order": "none"}, "notes_on_the_results": {"notes": ["The remaining notes are on the crystal's structure and ground state.", "In r²SCAN, a gap as narrow as this crystal's is often half the real one, or less."]}, "run_times": {"this_property": ["Our DFT code, r²SCAN single point with density of states (5 atoms, 8×8×8 k-mesh, 16×16×16 k-mesh for the density of states): 37 s on 4 vCPUs (AMD EPYC)."]}}